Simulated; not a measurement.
{"formula": "Ba3Lu2O6", "space_group": "I4/mmm", "property": "Seebeck coefficient against doping and temperature", "of": {"carriers": "holes"}, "method": {"name": "Boltzmann equation at a constant relaxation time, on r²SCAN's bands with spin–orbit coupling", "program": "The DFT code and BoltzTraP2 26.3.1", "known_error": "In our only tests with gaps over 1 eV in r²SCAN, on three oxides and TiCoSb, whose gaps reach 2.2 eV, it fell short of all 14 measured coefficients, typically by a third. Our checks add no k-points between the lines that a note describes, so a value can occasionally be off by several times what they show, above all where many bands cross near an edge, as in a supercell."}, "notes": ["r²SCAN puts lutetium's filled 4f level too high, which may make the holes too heavy. In our tests on 66 wide-gap oxides of Lu, their conductivity mass in r²SCAN was typically 1.5 times that on HSE06's bands, and in 20 it was over twice that.", "Each mass is that of one parabolic band with as many holes and the same conductivity or Seebeck coefficient.", "While one sign of carrier conducts, the coefficient depends on how the relaxation time changes with energy, and not on its length. The second set of values has scattering in proportion to the density of states, which in doped crystals missed measurements by more, nearly always falling short, and sometimes had the wrong sign.", "Doping only moves the Fermi level in the static crystal's bands, which is crude at 10²¹ per cm³. Phonon drag and polarons are left out, and whether the crystal can be so doped or so heated isn't calculated.", "The remaining notes are on the crystal's structure and ground state.", "The gap in r²SCAN is typically 20 to 30% too narrow, by our tests."], "caution": "Some of these results are doubtful; see the notes after them.", "structure": {"cell": {"a": 4.296, "c": 21.443}, "sites": [["Ba", "2a", 0, 0, 0], ["Ba", "4e", 0, 0, 0.1825], ["Lu", "4e", 0, 0, 0.3982], ["O", "4e", 0, 0, 0.3021], ["O", "8g", 0, 0.5, 0.0838]], "relaxed_in": "r²SCAN", "starting_structure": "a calculated one, made by putting other elements into a structure from the Materials Project or the Crystallography Open Database and relaxing it with the learned potential PET-OMat"}, "values": {"net_doping_per_cm3": [1e+18, 1e+19, 1e+20, 1e+21], "seebeck_coefficient_microvolt_per_K": {"300 K": [671, 473, 276, 100], "600 K": [754, 556, 358, 172], "900 K": [802, 604, 406, 213]}, "seebeck_coefficient_with_scattering_by_density_of_states_microvolt_per_K": {"300 K": [646, 448, 250, 70], "600 K": [713, 515, 317, 127], "900 K": [756, 557, 359, 165]}, "seebeck_coefficient_by_axis_microvolt_per_K": {"a": {"300 K": [672, 473, 276, 100], "600 K": [754, 556, 358, 172], "900 K": [802, 604, 406, 213]}, "c": {"300 K": [594, 396, 195, null], "600 K": [758, 560, 369, 255], "900 K": [937, 739, 544, 374]}}, "conductivity_over_relaxation_time_1e18_per_ohm_m_s": {"300 K": [0.01, 0.1, 1.0, 8.7], "600 K": [0.0086, 0.086, 0.85, 7.9], "900 K": [0.0073, 0.073, 0.73, 6.9]}, "conductivity_over_relaxation_time_by_axis_1e18_per_ohm_m_s": {"a": {"300 K": [0.015, 0.15, 1.5, 13], "600 K": [0.013, 0.13, 1.3, 12], "900 K": [0.011, 0.11, 1.1, 10]}, "c": {"300 K": [1.3e-05, 0.00013, 0.0012, null], "600 K": [7.1e-06, 7.1e-05, 0.00068, 0.0056], "900 K": [8.5e-06, 8.5e-05, 0.00085, 0.0089]}}, "fermi_level_below_the_valence_band_top_eV": {"300 K": [-0.15, -0.09, -0.03, 0.07], "600 K": [-0.34, -0.22, -0.1, 0.04], "900 K": [-0.56, -0.38, -0.2, -0.01]}, "conductivity_mass_in_electron_masses": {"300 K": [2.8, 2.8, 2.8, 3.2], "600 K": [3.3, 3.3, 3.3, 3.6], "900 K": [3.8, 3.8, 3.9, 4.1]}, "seebeck_mass_in_electron_masses": {"300 K": [4.0, 4.0, 3.9, 3.6], "600 K": [3.8, 3.8, 3.7, 3.7], "900 K": [3.6, 3.6, 3.6, 3.6]}, "highest_power_factor_over_relaxation_time_1e10_W_per_m_K2_s": {"300 K": 10, "600 K": 23, "900 K": 31}, "doping_at_that_power_factor_per_cm3": {"300 K": 4e+20, "600 K": 1e+21, "900 K": 1e+21}, "seebeck_coefficient_at_that_power_factor_microvolt_per_K": {"300 K": 163, "600 K": 172, "900 K": 213}, "gap_of_these_bands_eV": 2.55}, "ground_state": {"method": "r²SCAN", "program": "dft", "energy_above_hull_meV_per_atom": 16, "magnetic_order": "none"}, "notes_on_the_results": {"notes": ["The bands have a gap of 2.55 eV, against a gap of 2.75 eV without spin–orbit coupling.", "Within 0.3 eV of their top, the valence bands have maxima at the zone-boundary point k = (0, 0, 1) (one valley), at Γ (one valley), at the zone-boundary point k = (0, 0, 1) (one valley, 0.17 eV lower) and at Γ (one valley, 0.20 eV lower). Here k is in the reciprocal axes of the conventional cell. Valleys with a barrier of under 15 meV between them count as one. Where two bands cross, the interpolation can make the crossing look like a valley.", "The sums count the calculated bands' states within 1.2 eV of the band edges, with BoltzTraP2's limit on the Fermi function's argument (fd._FD_XMAX) set to 60. For the second set, our script finds the mean squared velocity at each energy in bins of 0.005 meV, on up to eight randomly shifted k-meshes.", "BoltzTraP2 interpolated the bands from 202 k-points that symmetry leaves distinct, and misses further points near the edges by about 1 meV. The crystal's lattice planes lie up to 10.7 Å apart, so each k-point near a band edge was put on a line of 12 across the zone, at right angles to those planes. As a check, the sums were repeated with lines of half as many, and with a Fourier series that is smoother from one line to the next, each time with other random shifts. That changes the given tables of Seebeck coefficients and conductivities by 5% or less, with a coefficient's size taken as at least 86 μV/K and at most 500. Any that it changes by over 5%, or doesn't give, is null, as is an axis's coefficient wherever its conductivity is. So is any mass or power factor that rests on one, or itself changes by over 10%, or whose best doping isn't settled.", "The values without an axis are for grains of all orientations side by side. It can conduct under 5% as well along c as it does at best, so the coefficient there is of little use.", "The highest power factor is sought among the dopings of 10¹⁷ to 10²¹ per cm³ that give the coefficient the carriers' own sign, and leave the Fermi level within 0.5 eV of the gap. At 600 and 900 K it is still rising at one of those limits."]}, "run_times": {"this_property": ["r²SCAN+SOC single point with band energies, 2 runs (11 atoms, 64 k-points): 18 s (bands at 30 k-points) and 28 s (bands at 88 k-points) on 16 vCPUs (AMD EPYC).", "r²SCAN+SOC single point with band energies (11 atoms, 64 k-points, bands at 130 k-points): 65 s on 4 vCPUs (Intel Xeon).", "BoltzTraP2, band interpolation and Boltzmann transport, 3 runs (11 atoms, 13 bands): from 13 s (202 irreducible k-points) to 18 s (108 irreducible k-points) on 4 vCPUs (AMD EPYC), summing to 46 s.", "BoltzTraP2, band interpolation and search for valleys (11 atoms, 13 bands, 78 irreducible k-points): 2 s on 4 vCPUs (AMD EPYC).", "Together these used 20 vCPU-minutes."]}}